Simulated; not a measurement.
{"formula": "Ba2Pd(AsO4)2", "space_group": "C2/m", "property": "surface energy and band edges", "of": {"face": "(1 0 -1)", "termination": "O, with O at 1.37 Å beneath it as cut"}, "method": {"name": "r²SCAN on a slab, with HSE06 for the band edges that are marked so", "program": "dft", "known_error": "In our tests on ten faces, ionisation energies were on average 0.4 eV off in HSE06 and 0.8 in r²SCAN, and up to 1.1 and 1.7 too low (MgO), and seven faces' affinities 0.3 and 0.4 eV off on average, and up to 0.9 and 1.2; the surface energy is untested."}, "notes": ["The band edges are the crystal's own, and leave out the face's states in the gap.", "The cut isn't flat, but goes round some atoms.", "The cut breaks 14.9 Ba–O (2.61 to 3.10 Å) bonds per nm², for the two new faces together.", "The slab is bare and stoichiometric. A learned potential (PET-OMat) chose its cut and starting positions, from which r²SCAN relaxed it, with its middle held. A reconstruction may have been missed.", "The remaining notes are on the crystal's structure and ground state.", "In our tests on compounds of Rh, Ir, Pd, Pt or Au with oxygen or a halogen, the gap in r²SCAN was typically 30 to 50% narrower than HSE06's, which may itself be too wide."], "values": {"surface_energy_J_per_m2": 0.63, "ionisation_energy_eV": 6.36, "electron_affinity_eV": 4.36, "ionisation_energy_hse06_eV": 7.45, "electron_affinity_hse06_eV": 3.78, "gap_at_face_eV": 1.23, "filled_surface_states_above_valence_top_eV": 0.64, "empty_surface_states_below_conduction_bottom_eV": 0.13, "tensile_surface_stress_averaged_over_directions_N_per_m": -0.2, "outer_atoms_move_out_from_slab_middle_A": {"O": 0.0}}, "structure": {"cell": {"a": 12.477, "b": 5.365, "c": 7.104, "beta": 106.21}, "sites": [["Ba", "4i", 0.3284, 0, 0.2849], ["Pd", "2a", 0, 0, 0], ["As", "4i", 0.3644, 0, 0.7946], ["O", "4i", 0.2336, 0, 0.6441], ["O", "4i", 0.4567, 0, 0.6657], ["O", "8j", 0.1268, 0.2488, 0.0512]], "relaxed_in": "r²SCAN", "starting_structure": "a calculated one, made by putting other elements into a structure from the Materials Project or the Crystallography Open Database and relaxing it with the learned potential PET-OMat", "slab": {"atoms": 65, "thickness_A": 17.0, "surface_cell": {"a": 5.36, "b": 12.52, "gamma": 90.0}}}, "ground_state": {"method": "r²SCAN", "program": "dft", "energy_above_hull_meV_per_atom": 13, "magnetic_order": "none"}, "run_times": {"this_property": ["The learned potential PET-OMat, first guess at the structure, which DFT may not use (13 atoms): 16 s on 4 vCPUs (AMD EPYC).", "The learned potential PET-OMat, screening and relaxations of candidate slabs, 3 runs (at most 128 atoms): from 63 s (1 face) to 9.8 min (14 faces) on 16 vCPUs, summing to 14 min.", "r²SCAN relaxation in a fixed cell, 6 runs (cell with vacuum): from 7 s (26 atoms, 9 k-points, 5 steps) to 32 s (39 atoms, 9 k-points, 7 steps) on 16 vCPUs, summing to 2.2 min.", "r²SCAN single point, 8 runs: from 17 s (13 atoms, 4×4×4 k-mesh) to 87 s (26 atoms, 16 k-points, cell with vacuum) on 4 vCPUs (Intel Xeon), summing to 5.4 min.", "r²SCAN single point, 4 runs (cell with vacuum): from 21 s (39 atoms, 8 k-points) to 67 s (65 atoms, 8 k-points) on 16 vCPUs (Intel Xeon), summing to 2.5 min.", "r²SCAN single point with band energies, 3 runs (cell with vacuum): from 19 s to 68 s (both of those: 39 atoms, 16 k-points, bands at 26 k-points) on 16 vCPUs, summing to 2.1 min.", "r²SCAN single point with band energies, 2 runs (13 atoms, bands at 1 k-point): 14 s (48 k-points) and 15 s (36 k-points) on 4 vCPUs (Intel Xeon).", "HSE06 single point, 4 runs: from 8 s (13 atoms, 48 k-points) to 73 s (39 atoms, 3 k-points, cell with vacuum) on 16 vCPUs, summing to 3.2 min.", "Together these used 6.9 vCPU-hours.", "These runs were for 3 cuts of its faces together."]}}